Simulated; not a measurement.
{"material": "I4/mmm MoSi₂(001) on Fm-3m Cu(100)", "family": "joints between two conductors", "design": {"substrate": "Cu", "film": "MoSi2", "fit": 1}, "method": "One abrupt interface between two stoichiometric slabs in vacuum, at 0 K, with the film strained to the substrate. Each crystal was relaxed beforehand in r²SCAN+rVV10 in VASP. The learned potential PET-MAD ranked its faces and endings, and with D3 chose the arrangement, and but for a ferromagnet set the film's thinning and inner displacements and each slab's far face, which DFT holds as they are. r²SCAN+rVV10 in our DFT code (PAW, 480 eV, dipole correction) relaxed up to 6 Å on each side of the interface, and the same atoms of each slab alone, for up to three pairs of endings. The values are those of the pair with the highest work of separation less what its two cuts cost in the potential.", "check_against_measurements": {"summary": "The works were compared with published values for 30 pairs. The 6 pairs of solid elements, whose values rest on estimated surface energies, were 0.27 J/m² off (root mean square), but the 24 of a metal on a carbide, nitride or boride, mostly measured as liquid drops and then raised by 28% (the median by which the solid metals' calculated surface energies exceed their liquids' measured surface tensions), were 1.3 J/m² too high on average, and their differences hardly beat predicting none (1.15 against 1.26 J/m²). The work functions of 41 faces, nearly all of elements, were 0.31 eV off, and 0.11 eV too low on average. Works between other compounds, and the distance, are unchecked. About a fifth of the library was added after this comparison: most of its magnets, ordered alloys and semimetals, every crystal of over 24 atoms, and those with Pr, Nd or a noble gas.", "properties": {"work of separation": {"bar": "missed, with an error in a change of 1.18 J/m², against a bar of 0.45 and 1.44 for predicting no change", "least_change_taken_as_resolved": "1.45 J/m²"}, "contact potential": {"bar": "missed, with an error in a change of 0.41 eV, against a bar of 0.30 and 0.82 for predicting no change", "least_change_taken_as_resolved": "0.45 eV"}}}, "warnings": ["Nothing tests whether the two crystals would react, or whether this interface could be grown. Other faces, endings or oxygen contents can give very different values."], "substrate": {"formula": "Cu", "space_group": "Fm-3m", "lattice_lengths_A": [3.569, 3.569, 3.569], "face": "(100)", "cells_in_the_ending": 1, "outer_planes_before_relaxing": "Cu, Cu at 1.8 Å", "bare_work_function_eV": 4.68}, "film": {"formula": "MoSi2", "space_group": "I4/mmm", "lattice_lengths_A": [3.198, 3.198, 7.817], "face": "(001)", "cells_in_the_ending": 1, "outer_planes_before_relaxing": "Si, Mo at 1.3 Å, Si at 2.6 Å", "bare_work_function_eV": 4.6}, "fit": "5 cells of MoSi₂(001) on 8 of Cu(100), with [2-10] along [001], in 51.0 Å² and 101 atoms; the film is strained by −0.2% and −0.2% in the plane and +0.3% along its normal", "values": {"work_of_separation_J_per_m2": 3.44, "shortest_distance_across_A": 2.26, "contact_potential_eV": -0.07}, "standard_errors": {}, "definitions": {"work_of_separation_J_per_m2": "The energy to part the interface into two relaxed slabs, with the film still strained.", "shortest_distance_across_A": "The shortest distance between an atom of the substrate and one of the film.", "contact_potential_eV": "The film's work function less the substrate's, on the bare faces that join."}, "search": ["the learned potential PET-MAD, with D3's dispersion, relaxed 32 placings, and has a work of separation of 3.58 J/m² for this one", "MoSi₂ ends, before relaxing and in one cell of its face, in Si, Mo at 1.3 Å, Si at 2.6 Å"], "other_endings": [], "bonding": "shortest distance across 2.26 Å (Si–Cu, the film's atom first); contacts within 1.17 times their covalent radii and 0.7 Å of both atoms' shortest: Si–Cu 31.4 per nm² at 2.26–2.44 Å", "structure": {"cell_A": [[5.048, 5.048, 0.0], [-5.048, 5.048, 0.0], [0.0, 0.0, 35.84]], "symbols": "Cu Cu Cu Cu Cu Cu Cu Cu Cu Cu Cu Cu Cu Cu Cu Cu Cu Cu Cu Cu Cu Cu Cu Cu Cu Cu Cu Cu Cu Cu Cu Cu Cu Cu Cu Cu Cu Cu Cu Cu Cu Cu Cu Cu Cu Cu Cu Cu Cu Cu Cu Cu Cu Cu Cu Cu Si Mo Si Si Mo Si Si Mo Si Si Mo Si Si Mo Si Si Mo Si Si Mo Si Si Mo Si Si Mo Si Si Mo Si Si Mo Si Si Mo Si Si Mo Si Si Mo Si Si Mo Si", "substrate_atoms": 56, "positions_from_the_learned_potential_A": [[2.52, 7.57, 6.67], [-1.26, 3.78, 8.39], [-2.52, 2.52, 10.17], [-1.26, 3.79, 11.92], [-2.53, 2.53, 13.66], [-1.26, 3.75, 15.35], [2.37, 7.39, 17.27], [-2.52, 5.05, 6.67], [-1.26, 6.31, 8.39], [-2.52, 5.05, 10.17], [-1.26, 6.31, 11.92], [-2.52, 5.05, 13.69], [-1.26, 6.3, 15.54], [-1.88, 4.66, 17.43], [0.0, 10.09, 6.67], [-3.79, 6.31, 8.39], [0.0, 0.0, 10.17], [1.26, 1.26, 11.92], [0.01, 10.08, 13.66], [1.24, 1.26, 15.35], [0.17, 0.18, 17.28], [0.0, 2.52, 6.67], [1.26, 3.78, 8.39], [0.0, 2.52, 10.17], [1.26, 3.79, 11.92], [0.01, 2.53, 13.66], [1.26, 3.79, 15.55], [-0.17, 2.68, 17.27], [0.0, 5.05, 6.67], [1.26, 6.31, 8.39], [0.0, 5.05, 10.17], [1.26, 6.31, 11.92], [-0.0, 5.05, 13.68], [1.29, 6.32, 15.35], [0.39, 5.67, 17.43], [0.0, 7.57, 6.67], [1.26, 8.83, 8.39], [0.0, 7.57, 10.17], [1.26, 8.83, 11.92], [-0.0, 7.57, 13.68], [-3.79, 3.79, 15.55], [-0.62, 7.95, 17.43], [-2.52, 7.57, 6.67], [-1.26, 8.83, 8.39], [2.52, 2.52, 10.17], [3.79, 3.79, 11.92], [-2.52, 7.57, 13.69], [3.78, 3.81, 15.35], [-2.89, 6.94, 17.43], [2.52, 5.05, 6.67], [3.79, 6.31, 8.39], [2.52, 5.05, 10.17], [3.79, 6.31, 11.92], [2.51, 5.04, 13.66], [3.79, 6.31, 15.45], [2.72, 4.88, 17.28], [2.79, 3.28, 29.17], [1.78, 5.3, 27.93], [2.79, 3.28, 26.67], [-1.25, 6.31, 25.36], [2.79, 3.28, 24.09], [1.78, 5.3, 22.81], [2.79, 3.27, 21.54], [1.78, 5.31, 20.24], [2.74, 3.36, 19.04], [0.77, 7.32, 29.17], [-0.24, 9.33, 27.93], [0.77, 7.32, 26.67], [1.78, 5.3, 25.36], [0.77, 7.32, 24.09], [-0.24, 9.34, 22.81], [0.76, 7.32, 21.54], [-0.26, 9.34, 20.24], [0.85, 7.37, 19.05], [-3.27, 5.3, 29.17], [0.77, 2.27, 27.93], [-3.27, 5.3, 26.67], [-2.26, 3.28, 25.36], [-3.27, 5.3, 24.09], [0.76, 2.27, 22.81], [-3.26, 5.3, 21.54], [0.77, 2.25, 20.24], [-3.35, 5.24, 19.05], [-0.24, 4.29, 29.17], [-1.25, 6.31, 27.93], [-0.24, 4.29, 26.67], [0.77, 2.27, 25.36], [-0.24, 4.29, 24.09], [-1.25, 6.31, 22.8], [-0.24, 4.3, 21.54], [-1.25, 6.3, 20.19], [-0.19, 4.21, 19.05], [-1.25, 1.26, 29.17], [-2.26, 3.28, 27.93], [-1.25, 1.26, 26.67], [-0.24, 9.34, 25.36], [-1.25, 1.26, 24.09], [-2.26, 3.28, 22.81], [-1.25, 1.26, 21.52], [-2.25, 3.28, 20.24], [-1.25, 1.26, 18.95]], "relaxed_positions_A": [[2.52, 7.57, 6.67], [-1.26, 3.78, 8.39], [-2.52, 2.52, 10.17], [-1.26, 3.79, 11.92], [-2.53, 2.54, 13.66], [-1.25, 3.75, 15.36], [2.36, 7.38, 17.3], [-2.52, 5.05, 6.67], [-1.26, 6.31, 8.39], [-2.52, 5.05, 10.17], [-1.26, 6.31, 11.92], [-2.51, 5.05, 13.68], [-1.26, 6.31, 15.56], [-1.89, 4.66, 17.45], [0.0, 10.09, 6.67], [-3.79, 6.31, 8.39], [0.0, 0.0, 10.17], [1.26, 1.26, 11.92], [0.0, 10.08, 13.66], [1.23, 1.25, 15.36], [0.17, 0.19, 17.3], [0.0, 2.52, 6.67], [1.26, 3.78, 8.39], [0.0, 2.52, 10.17], [1.26, 3.79, 11.92], [0.02, 2.53, 13.66], [1.26, 3.79, 15.55], [-0.18, 2.69, 17.3], [0.0, 5.05, 6.67], [1.26, 6.31, 8.39], [0.0, 5.05, 10.17], [1.26, 6.31, 11.92], [-0.01, 5.06, 13.68], [1.29, 6.32, 15.36], [0.39, 5.67, 17.45], [0.0, 7.57, 6.67], [1.26, 8.83, 8.39], [0.0, 7.57, 10.17], [1.26, 8.83, 11.92], [-0.01, 7.56, 13.68], [-3.78, 3.79, 15.55], [-0.62, 7.95, 17.45], [-2.52, 7.57, 6.67], [-1.26, 8.83, 8.39], [2.52, 2.52, 10.17], [3.79, 3.79, 11.92], [-2.52, 7.56, 13.68], [3.77, 3.81, 15.36], [-2.9, 6.94, 17.45], [2.52, 5.05, 6.67], [3.79, 6.31, 8.39], [2.52, 5.05, 10.17], [3.79, 6.31, 11.92], [2.51, 5.04, 13.66], [3.79, 6.31, 15.48], [2.72, 4.88, 17.3], [2.79, 3.28, 29.22], [1.78, 5.29, 27.98], [2.79, 3.28, 26.72], [-1.25, 6.31, 25.41], [2.78, 3.28, 24.14], [1.78, 5.3, 22.85], [2.78, 3.26, 21.54], [1.78, 5.31, 20.25], [2.74, 3.36, 19.07], [0.77, 7.31, 29.22], [-0.24, 9.33, 27.98], [0.77, 7.31, 26.72], [1.78, 5.3, 25.41], [0.77, 7.32, 24.14], [-0.24, 9.34, 22.85], [0.75, 7.32, 21.54], [-0.25, 9.34, 20.25], [0.84, 7.37, 19.07], [-3.27, 5.3, 29.22], [0.77, 2.27, 27.98], [-3.27, 5.3, 26.72], [-2.26, 3.28, 25.41], [-3.27, 5.3, 24.14], [0.76, 2.27, 22.85], [-3.26, 5.29, 21.54], [0.76, 2.26, 20.25], [-3.35, 5.25, 19.07], [-0.24, 4.29, 29.22], [-1.25, 6.3, 27.98], [-0.24, 4.29, 26.72], [0.77, 2.27, 25.41], [-0.24, 4.29, 24.14], [-1.25, 6.31, 22.84], [-0.24, 4.3, 21.54], [-1.25, 6.31, 20.21], [-0.19, 4.21, 19.07], [-1.25, 1.26, 29.22], [-2.26, 3.28, 27.98], [-1.25, 1.26, 26.72], [-0.24, 9.34, 25.41], [-1.25, 1.26, 24.14], [-2.26, 3.27, 22.85], [-1.25, 1.26, 21.53], [-2.25, 3.27, 20.25], [-1.26, 1.26, 18.96]], "largest_force_eV_per_A": 0.015}, "run_times": ["structure search with the learned potential PET-MAD and D3 (101 atoms): 135 s on 16 vCPUs (AMD EPYC).", "r²SCAN+rVV10 relaxation of a slab in our DFT code, 3 runs (45 to 101 atoms): 25 to 111 s each on 16 vCPUs (AMD EPYC).", "r²SCAN+rVV10 single point of a slab in our DFT code, 3 runs (45 to 101 atoms): 47 to 396 s each on 16 vCPUs (AMD EPYC, Intel Xeon)."]}